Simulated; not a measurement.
{"formula": "BaZrWO6", "space_group": "P-31c", "property": "spin–orbit splittings at the band edges", "method": {"name": "r²SCAN with spin–orbit coupling", "program": "dft", "known_error": "In our tests on 11 semiconductors with no atom heavier than tellurium, r²SCAN's split-off energies were typically 5% under the measured ones (in Carrier and Wei, arXiv:cond-mat/0403409), while its gaps are usually too narrow, and its spin splittings have had only one test against measurement (Sakano et al., arXiv:1205.3005)."}, "notes": ["The bands, and so the gap, were made self-consistent with spin–orbit coupling, with no atom moved.", "The crystal has an inversion, which with time reversal keeps every level twofold, so no band's spins are split.", "The remaining notes are on the crystal's structure and ground state.", "In a wide-gap oxide of Ti, V, Nb, Ta, Mo or W, the gap in r²SCAN is typically 0 to 15% below the measured edge of absorption, by our tests."], "structure": {"cell": {"a": 5.416, "c": 11.268}, "sites": [["Ba", "2b", 0, 0, 0], ["Zr", "2c", "1/3", "2/3", 0.25], ["W", "2d", "2/3", "1/3", 0.25], ["O", "12i", 0.0226, 0.4018, 0.6517]], "relaxed_in": "r²SCAN", "starting_structure": "a calculated one from the Alexandria database"}, "values": {"r²SCAN_gap_without_the_coupling_eV": 3.84, "r²SCAN_gap_with_the_coupling_eV": 3.76, "valence_top_at": "Γ", "conduction_bottom_at": "Γ", "valence_spin_splitting_meV": 0, "valence_spin_splitting_coefficient_α_eV_Å": 0, "conduction_spin_splitting_meV": 0, "conduction_spin_splitting_coefficient_α_eV_Å": 0}, "ground_state": {"method": "r²SCAN", "program": "dft", "energy_above_hull_meV_per_atom": 91, "magnetic_order": "none"}, "notes_on_the_results": {"notes": ["Without the coupling, neither edge is a threefold level that lies clear of the other bands, so no split-off energy is given."]}, "run_times": {"this_property": ["r²SCAN+SOC single point with band energies (18 atoms, 48 k-points, with a search for the band edges over many further k-points): 25 s on 16 vCPUs (AMD EPYC)."]}}